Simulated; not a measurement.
{"formula": "Rb3Sc2PuSe6", "space_group": "C2/m", "property": "relaxed structure and formation energy", "method": {"name": "r²SCAN+rVV10", "program": "dft", "known_error": "On compounds of Pa to Cm in our tests, with or without rVV10, it missed over 50 measured formation enthalpies by 0.07 to 0.08 eV per atom and 147 volumes by 2.2% on average."}, "notes": ["A learned potential took the relaxation's first steps, and DFT finished it. No distortion of lower symmetry was looked for, except any that an order of spins or orbitals brings, so the crystal may be unstable against one.", "The values with spin–orbit coupling rest on a further run, with no atom moved and the spins started along c. All the others leave it out. With Pa to Cm we haven't tested the coupling's effect on the formation energy against measurement, and it can differ much between functionals and between programs.", "The hull is built from a list of measured and predicted phases of these elements, in the same method. Most of those were relaxed by a learned potential and then loosely by DFT, which in a few left the potential's cell as it was.", "In our tests the cohesive energies of 22 transition metals missed by 0.4 eV per atom on average, and a compound carries its elements' errors in proportion.", "In our tests the cohesive energies of Th to Cm missed by up to 1 eV per atom.", "The density takes Pu's mass number as 244.", "A label such as Rb1 counts that element's sites, in the structure's order.", "The formation energy is relative to bcc Rb, hcp Sc (ferromagnetic in r²SCAN+rVV10, unlike the real metal; the moments lower that metal by about 40 meV per Sc atom), distorted δ-Pu (not its usual form, antiferromagnetic in r²SCAN+rVV10, unlike the real metal) and trigonal Se.", "Our list of phases has no other structure of this formula, so none was compared.", "A partly filled 5f shell has several states in r²SCAN, and a calculation can end in one that is up to 0.1 eV per atom above the lowest, with another gap and another ranking of the magnetic orders.", "The moments on plutonium are the spins alone, without the orbital moment, which opposes the spin and is usually as large or larger. The real moments on plutonium, and their order, may be quite different, or they may vanish. With five 5f electrons plutonium's real moment is about 1 μB at most, and with six it is zero, so a larger spin here doesn't mean a larger real moment.", "Plutonium has no stable isotope, so this crystal is radioactive.", "With spin–orbit coupling a gap in r²SCAN+rVV10 is usually too narrow, so it needn't be nearer the real one than the gap without.", "r²SCAN+rVV10 can choose the wrong magnetic order, or give one to a crystal that really has none."], "caution": "Some of these results are doubtful; see the notes after them.", "values": {"formation_energy_eV_per_atom": -1.842, "energy_above_hull_meV_per_atom": 10, "cohesive_energy_eV_per_atom": 4.41, "band_gap_eV": 0.91, "gap_is_direct": false, "least_direct_gap_eV": 0.95, "density_g_per_cm3": 5.14, "volume_Å3_per_atom": 28.67, "magnetic_order": "ferromagnetic", "kind_of_order_is_decided_in_this_method": false, "net_moment_μB_per_formula_unit": 5.0, "formation_energy_with_spin_orbit_eV_per_atom": -1.835, "band_gap_with_spin_orbit_eV": 0.79, "dimensions_of_bonding": 3, "is_polar": false, "nearest_neighbours_Å": {"Sc–Se": 2.75, "Pu–Se": 2.9, "Rb–Se": 3.31}, "neighbours": {"Rb1": "6 Se (2 at 3.31 and 4 at 3.44 Å)", "Rb2": "6 Se (2 at 3.33, 2 at 3.41 and 2 at 3.43 Å)", "Sc": "6 Se (2 at 2.75 and 4 at 2.76 Å) [ScSe₆ octahedron, angles 83 to 93°]", "Pu": "6 Se (2 at 2.90 and 4 at 2.92 Å) [PuSe₆ octahedron, angles 84 to 96°]", "Se1": "2 Sc at 2.76 Å, 1 Pu at 2.90 Å and 3 Rb (1 at 3.31 and 2 at 3.41 Å)", "Se2": "2 Sc at 2.75 and 2.76 Å, 1 Pu at 2.92 Å and 3 Rb (1 at 3.33, 1 at 3.43 and 1 at 3.44 Å)"}, "lowest_mixture_of_other_formulas": [{"formula": "RbScSe2", "space_group": "R-3m", "share_of_atoms": 0.667, "formation_energy_eV_per_atom": -1.867, "structure_is_by_analogy": true}, {"formula": "RbPuSe2", "space_group": "R-3m", "share_of_atoms": 0.333, "formation_energy_eV_per_atom": -1.82, "structure_is_by_analogy": true}], "energy_above_that_mixture_meV_per_atom": 10}, "structure": {"cell": {"a": 7.097, "b": 12.36, "c": 8.2, "beta": 106.92}, "sites": [["Rb", "2a", 0, 0, 0], ["Rb", "4g", 0, 0.3376, 0], ["Sc", "4h", 0, 0.1671, 0.5], ["Pu", "2d", 0, 0.5, 0.5], ["Se", "4i", 0.2132, 0, 0.6901], ["Se", "8j", 0.2388, 0.3244, 0.6917]], "relaxed_in": "r²SCAN+rVV10", "before_relaxation": {"source": "a calculated one from the Alexandria database", "space_group": "C2/m", "cell": {"a": 7.18, "b": 12.438, "c": 8.282, "beta": 106.83}, "sites": [["Rb", "2a", 0, 0, 0], ["Rb", "4g", 0, 0.3359, 0], ["Sc", "4h", 0, 0.1669, 0.5], ["Pu", "2d", 0, 0.5, 0.5], ["Se", "4i", 0.2144, 0, 0.6882], ["Se", "8j", 0.2373, 0.3258, 0.689]]}}, "notes_on_the_results": {"notes": ["Another state ties with parallel spins, which are shown by convention.", "Through its 6 Se, Sc shares edges with 3 Sc and 3 Pu. Through its 6 Se, Pu shares edges with 6 Sc. That count leaves out Rb.", "The magnetic order is undecided, since the lowest states are too close to rank with confidence. The spins lie 7.1 Å or more apart and hardly couple, so they would be paramagnetic at all but the lowest temperatures.", "The gap depends on the order: in r²SCAN+rVV10 and on the same k-points, another state, with opposed spins and no net moment, has a gap that is 0.09 eV wider.", "The band gap is indirect, from Γ to the zone-boundary point k = (0, 1, 0.5). Both edges of the gap belong to the majority spin. The least direct gap within one spin lies at the zone-boundary point k = (0, 1, 0.5). r²SCAN puts the filled 5f levels of plutonium too high and the empty ones too low, so the real gap may be much wider than r²SCAN's. Here k is in the reciprocal axes of the conventional cell."]}, "run_times": {"relaxation_and_ground_state": ["The learned potential PET-OMat, first guess at the structure, which DFT may not use (12 atoms): 7 s on 4 vCPUs (AMD EPYC).", "r²SCAN+rVV10 single point (12 atoms, 30 k-points, spin-polarised): 75 s on 4 vCPUs (AMD EPYC).", "r²SCAN+rVV10 single point, 9 runs (spin-polarised): from 39 s (12 atoms, 4×4×4 k-mesh, light settings) to 6.7 min (24 atoms, 72 k-points) on 16 vCPUs (Intel Xeon), summing to 14 min.", "r²SCAN+rVV10 relaxation (12 atoms, 4×4×4 k-mesh, spin-polarised, 6 steps): 3.2 min on 16 vCPUs (Intel Xeon).", "r²SCAN+rVV10 single point with band energies, 4 runs (12 atoms, spin-polarised): from 43 s (40 k-points, bands at 14 k-points) to 3.3 min (144 k-points, bands at 129 k-points) on 16 vCPUs (Intel Xeon), summing to 7.0 min.", "r²SCAN+rVV10+SOC single point with band energies, 2 runs (12 atoms, 40 k-points): 4.2 min (bands at 14 k-points) and 21 min (with a search for the band edges over many further k-points) on 16 vCPUs (Intel Xeon).", "Together these used 13 vCPU-hours."]}}